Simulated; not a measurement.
{"formula": "PbMgHgF6", "space_group": "P-31c", "property": "band gap", "method": {"name": "HSE06, without phonons or spin–orbit coupling, but for the values that name the coupling", "program": "dft"}, "notes": ["HSE06's band edges were sought on its k-mesh, at points where the ground state's bands lie at or near their edges, and where its own levels pointed to a narrower gap. So a place that symmetry doesn't fix is usually taken from those bands, and is only rough.", "The change that spin–orbit coupling makes to the gap is from HSE06 made self-consistent with it.", "In our tests on five halides of Tl or Pb, HSE06's gap with the coupling was 0.4 to 1.0 eV narrower than the measured one.", "Coordinates of k are in the reciprocal axes of the conventional cell."], "structure": {"cell": {"a": 5.702, "c": 9.994}, "sites": [["Pb", "2b", 0, 0, 0], ["Mg", "2c", "1/3", "2/3", 0.25], ["Hg", "2d", "2/3", "1/3", 0.25], ["F", "12i", 0.0413, 0.3769, 0.1393]], "relaxed_in": "r²SCAN", "starting_structure": "a calculated one from the Alexandria database"}, "values": {"band_gap_eV": 4.39, "gap_type": "indirect", "valence_top_at": "near k = (0.34, 0.33, 0.42)", "conduction_bottom_at": "Γ", "least_direct_gap_eV": 4.69, "least_direct_gap_at": "Γ", "band_gap_with_spin_orbit_eV": 4.28, "least_direct_gap_with_spin_orbit_eV": 4.6}, "ground_state": {"method": "r²SCAN", "program": "dft", "energy_above_hull_meV_per_atom": 55, "band_gap_eV": 3.33, "band_gap_with_spin_orbit_eV": 3.23, "magnetic_order": "none"}, "notes_on_the_results": {"on_the_method": {"known_error": "In our tests on ten ionic halides to which it gave 4 to 6 eV, HSE06 was 1.1 to 2.6 eV narrower than the measured band gap."}}, "run_times": {"this_property": ["HSE06 single point with band energies, 2 runs (18 atoms): 17 s (18 k-points, bands at 1 k-point) and 27 s (32 k-points, bands at 2 k-points) on 16 vCPUs (Intel Xeon).", "HSE06+SOC single point with band energies (18 atoms, 18 k-points, bands at 1 k-point): 33 s on 32 vCPUs (AMD EPYC).", "Together these used 29 vCPU-minutes."]}}